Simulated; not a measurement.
{"formula": "InAlP2", "space_group": "I-42d", "property": "surface energy and band edges", "of": {"face": "(1 1 0)", "termination": "P, with InAl at 0.11 Å beneath it as cut"}, "method": {"name": "r²SCAN on a slab, with HSE06 for the band edges that are marked so", "program": "dft", "known_error": "In our tests on ten faces, ionisation energies were on average 0.4 eV off in HSE06 and 0.8 in r²SCAN, and up to 1.1 and 1.7 too low (MgO), and seven faces' affinities 0.3 and 0.4 eV off on average, and up to 0.9 and 1.2; the surface energy is untested."}, "notes": ["Those differ slightly, which adds to the error of any difference between the runs, and can by itself fail a check.", "The band edges are the crystal's own, and leave out the face's states in the gap.", "The cut breaks 4.4 Al–P (2.37 Å) and 4.4 In–P (2.55 Å) bonds per nm², for the two new faces together.", "The slab is bare and stoichiometric. A learned potential (PET-OMat) chose its cut and starting positions, from which r²SCAN relaxed it, with its middle held. A reconstruction may have been missed.", "The remaining notes are on the crystal's structure and ground state.", "The gap in r²SCAN is typically 20 to 30% too narrow, by our tests."], "values": {"surface_energy_J_per_m2": 0.87, "ionisation_energy_eV": 5.7, "electron_affinity_eV": 3.71, "ionisation_energy_hse06_eV": 5.93, "electron_affinity_hse06_eV": 3.58, "gap_at_face_eV": 1.68, "empty_surface_states_below_conduction_bottom_eV": 0.32, "tensile_surface_stress_averaged_over_directions_N_per_m": 0.5, "outer_atoms_move_out_from_slab_middle_A": {"P": 0.18}}, "structure": {"cell": {"a": 5.691, "c": 11.327}, "sites": [["In", "4a", 0, 0, 0], ["Al", "4b", 0, 0, 0.5], ["P", "8d", 0.2773, 0.25, 0.125]], "relaxed_in": "r²SCAN", "starting_structure": "a calculated one from the Alexandria database", "slab": {"atoms": 40, "thickness_A": 20.1, "surface_cell": {"a": 6.95, "b": 6.95, "gamma": 109.2}}}, "ground_state": {"method": "r²SCAN", "program": "dft", "energy_above_hull_meV_per_atom": 0, "magnetic_order": "none"}, "run_times": {"this_property": ["The learned potential PET-OMat, first guess at the structure, which DFT may not use (8 atoms): 9 s on 4 vCPUs (AMD EPYC).", "The learned potential PET-OMat, screening and relaxations of candidate slabs, 4 runs (at most 128 atoms): from 45 s (1 face) to 3.6 min (13 faces) on 16 vCPUs, summing to 6.4 min.", "r²SCAN relaxation in a fixed cell, 4 runs (cell with vacuum): from 13 s (24 atoms, 9 k-points, 4 steps) to 52 s (64 atoms, 6 k-points, 6 steps) on 16 vCPUs (AMD EPYC), summing to 2.3 min.", "r²SCAN single point, 8 runs: from 7 s (8 atoms, 54 k-points) to 50 s (8 atoms, 1,200 k-points) on 4 vCPUs (AMD EPYC), summing to 3.0 min.", "r²SCAN single point, 8 runs: from 15 s (32 atoms, 16 k-points, cell with vacuum) to 1.8 min (64 atoms, 49 k-points, cell with vacuum) on 16 vCPUs (AMD EPYC), summing to 5.8 min.", "r²SCAN single point with band energies, 2 runs (cell with vacuum): 41 s (40 atoms, 9 k-points, bands at 20 k-points) and 70 s (64 atoms, 8 k-points, bands at 18 k-points) on 16 vCPUs (AMD EPYC).", "r²SCAN single point with band energies (8 atoms, 75 k-points, bands at 1 k-point): 6 s on 4 vCPUs (AMD EPYC).", "HSE06 single point with band energies (8 atoms, 75 k-points, bands at 3 k-points): 17 s on 16 vCPUs (AMD EPYC).", "HSE06 single point, 3 runs (cell with vacuum): from 90 s (24 atoms, 4 k-points) to 8.4 min (48 atoms, 3 k-points) on 16 vCPUs (AMD EPYC), summing to 18 min.", "r²SCAN relaxation in a fixed cell, 2 runs (4 k-points, cell with vacuum): 4.1 min (64 atoms, 9 steps) and 5.5 min (48 atoms, 16 steps) on 16 vCPUs (AMD EPYC).", "r²SCAN single point, 3 runs (cell with vacuum): from 19 s (48 atoms, 4 k-points) to 87 s (64 atoms, 9 k-points) on 16 vCPUs (AMD EPYC), summing to 2.6 min.", "r²SCAN single point with band energies (64 atoms, 9 k-points, bands at 20 k-points, cell with vacuum): 4.8 min on 16 vCPUs (AMD EPYC).", "Together these used 14 vCPU-hours.", "These runs were for 4 cuts of its faces together."]}}